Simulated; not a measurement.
{"formula": "Ni3Cu13", "space_group": "Amm2", "property": "Bader charges", "method": {"name": "r²SCAN, with Bader's analysis of the density", "program": "our DFT code", "known_error": "In our tests on over 100 crystals, our DFT code's and VASP's mean charges of an element differed by 0.01 e in the median, and by about 0.3 e at most, in perchlorates, where our DFT code's match a calculation with all the electrons."}, "notes": ["A Bader charge is not an oxidation state: in a salt it's usually smaller, and in an alloy it also counts how the atoms share the space.", "Our own script averages the atoms' charges, and gives any maximum of the density on a bond between two like atoms of a non-metal or metalloid to those atoms.", "Electrons between the atoms, as in an electride, count as an atom's unless the density has a maximum there."], "values": {"mean_charges_e": {"Ni": -0.07, "Cu": 0.02}, "mean_basin_volumes_Å3": {"Ni": 11.3, "Cu": 11.2}}, "structure": {"cell": {"a": 4.998, "b": 8.261, "c": 8.697}, "sites": [["Ni", "2a", 0, 0, 0], ["Ni", "4c", 0.2489, 0, 0.2452], ["Cu", "2a", 0, 0, 0.4944], ["Cu", "2b", 0.5, 0, 0.4938], ["Cu", "2b", 0.5, 0, 0.9984], ["Cu", "4c", 0.249, 0, 0.7473], ["Cu", "4d", 0, 0.2473, 0.162], ["Cu", "4e", 0.5, 0.2484, 0.1632], ["Cu", "8f", 0.2486, 0.2497, 0.9118]], "relaxed_in": "r²SCAN", "starting_structure": "a calculated one from the Alexandria database"}, "ground_state": {"method": "r²SCAN", "program": "our DFT code", "energy_above_hull_meV_per_atom": 27, "magnetic_order": "none"}, "run_times": {"this_property": ["Our DFT code, r²SCAN single point with Bader charges (16 atoms, 500 k-points): 34 s on 16 vCPUs (AMD EPYC)."]}}